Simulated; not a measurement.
{"formula": "CeRhC2", "space_group": "P4_3", "property": "magnetic moments under pressure", "method": {"name": "r²SCAN, from cells of slightly less and more volume with the shape and atoms relaxed, at 0 K", "program": "dft", "known_error": "In our tests of r²SCAN on three strongly magnetic metals, the net moment's fall with pressure was within 12% of the measured one in two of them, but three times too small in YFe₂, and in 29 crystals whose d ln m/d ln V was 1 or more, another meta-GGA found no magnetic order in half, and typically differed by a factor of two in the rest."}, "notes": ["The remaining notes are on the crystal's structure and ground state.", "r²SCAN leaves the 4f electron of trivalent Ce at the Fermi level, which can make an insulator a metal. A partly filled 4f shell has several states in r²SCAN, and a calculation can end in one that is up to 0.1 eV per atom above the lowest.", "r²SCAN can give a metal moments that are too large, or that the real one lacks, and can choose the wrong order."], "caution": "Some of these results are doubtful; see the notes after them.", "structure": {"cell": {"a": 3.921, "c": 15.307}, "sites": [["Ce", "4a", 0.1386, 0.1405, 0], ["Rh", "4a", 0.3469, 0.361, 0.4065], ["C", "4a", 0.1485, 0.6456, 0.8618], ["C", "4a", 0.3428, 0.3518, 0.5405]], "relaxed_in": "r²SCAN", "starting_structure": "a measured one from the Crystallography Open Database"}, "values": {"log_moment_slope_with_log_volume": 0.95, "hydrostatic_bulk_modulus_GPa": 140}, "ground_state": {"method": "r²SCAN", "program": "dft", "energy_above_hull_meV_per_atom": 0, "magnetic_order": "ferromagnetic", "kind_of_order_is_decided_in_this_method": false}, "notes_on_the_results": {"notes": ["With 2% less and more volume (steps of 0.02 in ln V), and the shape and atoms relaxed, in the same magnetic order, the pressure changes by +2.92 and −2.69 GPa, which is a bulk modulus of 140 GPa. Each 1% of volume changes a by 0.40% and c by 0.19%.", "The integral of the spin density's size, which is 0.28 μB per atom, changes by −2.09% when squeezed and by +1.71% when stretched, so d ln m/d ln V is 0.95. The net moment changes by −0.009 and +0.004 μB per formula unit.", "Its elastic constants didn't settle whether the structure is mechanically stable, and these results are for it with its symmetry kept.", "The remaining notes are on the crystal's structure and ground state.", "The magnetic order is undecided, since the lowest states are too close to rank with confidence."]}, "run_times": {"this_property": ["r²SCAN relaxation in a fixed cell, with its SCF unconverged, 5 runs (16 atoms, 392 k-points, spin-polarised): 5.9 to 6.9 min each on 16 vCPUs (AMD EPYC), summing to 33 min.", "r²SCAN relaxation in a fixed cell, 5 runs (16 atoms, 392 k-points, spin-polarised): from 12 min (3 steps) to 25 min (6 steps) on 32 vCPUs (AMD EPYC), summing to 89 min.", "Together these used 56 vCPU-hours."]}}